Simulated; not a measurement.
{"formula": "Zr4Al3C6", "space_group": "P6_3/mmc", "property": "surface energy and work function", "of": {"face": "(1 0 -1 0)", "termination": "half a plane of Zr4C2, with Zr2Al3C5 at 0.97 Å beneath it as cut"}, "method": {"name": "r²SCAN on a slab", "program": "dft", "known_error": "In our r²SCAN tests, work functions were 0.2 eV too low on average and up to 0.7 (37 faces of 16 crystals), and five elements' mean surface energies within 21% of measurement; compounds' are untested."}, "notes": ["The surface stress is rough: in our test on one face of a metal, it went from 0.8 to 1.9 N/m with the mesh and the thickness.", "The cut leaves half of one plane on each side, and a face that ends in a whole plane can have very different values.", "The cut breaks 21.7 Zr–Zr (3.28 to 3.35 Å), 19.9 Zr–C (2.29 to 2.50 Å), 5.4 Al–C (1.93 to 2.05 Å) and 5.4 Zr–Al (2.98 Å) bonds per nm², for the two new faces together.", "The slab is bare and stoichiometric. A learned potential (PET-OMat) chose its cut and starting positions, from which r²SCAN relaxed it. A reconstruction may have been missed, and no other thickness was tried."], "values": {"surface_energy_J_per_m2": 3.19, "work_function_eV": 3.72, "tensile_surface_stress_averaged_over_directions_N_per_m": -1.5, "outer_atoms_move_out_from_slab_middle_A": {"Zr": {"least": -0.25, "greatest": -0.15}, "C": -0.32}}, "structure": {"cell": {"a": 3.348, "c": 33.048}, "sites": [["Zr", "4e", 0, 0, 0.1206], ["Zr", "4f", "1/3", "2/3", 0.0401], ["Al", "2c", "1/3", "2/3", 0.25], ["Al", "4f", "1/3", "2/3", 0.6893], ["C", "2a", 0, 0, 0], ["C", "2d", "1/3", "2/3", 0.75], ["C", "4f", "1/3", "2/3", 0.1684], ["C", "4f", "1/3", "2/3", 0.5832]], "relaxed_in": "r²SCAN", "starting_structure": "a calculated one from the Materials Project", "slab": {"atoms": 104, "thickness_A": 11.6, "surface_cell": {"a": 3.35, "b": 33.05, "gamma": 90.0}}}, "ground_state": {"method": "r²SCAN", "program": "dft", "energy_above_hull_meV_per_atom": 0, "magnetic_order": "none"}, "notes_on_the_results": {"notes": ["Relaxing forms new Al–C bonds of 1.96 Å in place of severed ones.", "Another cut of this face gives 3.39 J/m², as the mean of its two sides."]}, "run_times": {"this_property": ["The learned potential PET-OMat, first guess at the structure, which DFT may not use (26 atoms): 12 s on 4 vCPUs (Intel Xeon).", "The learned potential PET-OMat, screening and relaxations of candidate slabs, 4 runs: from 1.7 min (at most 112 atoms, 1 face) to 5.4 min (at most 200 atoms, 7 faces) on 16 vCPUs (AMD EPYC), summing to 11 min.", "r²SCAN relaxation in a fixed cell (26 atoms, 121 k-points, cell with vacuum, 5 steps): 24 s on 16 vCPUs (Intel Xeon).", "r²SCAN single point, 2 runs (26 atoms): 53 s (578 k-points) and 71 s (289 k-points, cell with vacuum) on 4 vCPUs (Intel Xeon 6975P-C).", "r²SCAN relaxation in a fixed cell, 3 runs (104 atoms, 22 k-points, cell with vacuum): from 3.0 min (6 steps) to 3.9 min (7 steps) on 16 vCPUs (AMD EPYC), summing to 10 min.", "r²SCAN single point, 5 runs: from 68 s (26 atoms, 782 k-points) to 3.2 min (104 atoms, 34 k-points, cell with vacuum) on 16 vCPUs, summing to 12 min.", "Together these used 9.3 vCPU-hours.", "These runs were for 4 cuts of its faces together."]}}